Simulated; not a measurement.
{"formula": "MgCo2Ga3", "space_group": "Cmcm", "property": "plasma frequency and Fermi velocity", "method": {"name": "r²SCAN", "program": "The DFT code and BoltzTraP2 26.3.1", "known_error": "In our tests on 28 metals, its plasma frequencies missed the measured ones by 13% in the median and were mostly too high, most of all in the magnets Fe and FeSn, at 1.7 and 2.6 times the measured."}, "notes": ["BoltzTraP2 interpolated the bands from 479 irreducible k-points. The sums over the Fermi surface are at 300 K, without spin–orbit coupling. The plasma frequency is Drude's, unscreened. All electrons are taken to have one mean free path λ, which isn't calculated. Correlations that make electrons heavier are left out.", "These are the figures of the magnetic order that is given, and can change much with that order.", "The remaining notes are on the crystal's structure and ground state.", "r²SCAN puts the magnetic metals Cr, Fe and Co too low in energy beside many of their compounds, so one that has been made can seem unstable, most of all where that element is among its competing phases.", "r²SCAN can give a metal moments that are too large, or that the real one lacks, and can choose the wrong order."], "structure": {"cell": {"a": 8.635, "b": 8.044, "c": 5.291}, "sites": [["Mg", "4c", 0, 0.0549, 0.25], ["Co", "8e", 0.2668, 0, 0], ["Ga", "4c", 0, 0.4907, 0.25], ["Ga", "8g", 0.2218, 0.7561, 0.25]], "relaxed_in": "r²SCAN", "starting_structure": "a guess, made by putting other elements into another crystal's structure, and relaxing or resizing it with learned potentials"}, "values": {"plasma_frequency_eV": 3.41, "rms_fermi_velocity_1e5_m_per_s": 3.61, "resistivity_times_mean_free_path_1e-16_ohm_m2": 17.3, "lowest_plasma_frequency_eV": 3.32, "highest_plasma_frequency_eV": 3.53, "resistivity_times_mean_free_path_along_best_axis_1e-16_ohm_m2": 16.4, "resistivity_times_mean_free_path_along_worst_axis_1e-16_ohm_m2": 18.8}, "ground_state": {"method": "r²SCAN", "program": "dft", "energy_above_hull_meV_per_atom": 42, "magnetic_order": "antiferromagnetic"}, "notes_on_the_results": {"notes": ["The plasma frequency is 3.53 eV along b, 3.39 along c and 3.32 along a, with a root mean square of 3.41. On their own k-mesh, these sums have 0.52 states per eV and atom at the Fermi level.", "The resistivity times λ is 16.4 × 10⁻¹⁶ Ω m² along c, 16.9 along a and 18.8 along b, with a harmonic mean of 17.3."]}, "run_times": {"this_property": ["r²SCAN single point with band energies, 5 runs (12 atoms, 500 k-points, spin-polarised): from 34 s (bands at 76 k-points) to 89 s (bands at 479 k-points) on 16 vCPUs (AMD EPYC), summing to 5.3 min.", "BoltzTraP2, band interpolation and Boltzmann transport, 3 runs (12 atoms, 8 bands): from 5 s (197 irreducible k-points) to 6 s (479 irreducible k-points) on 4 vCPUs (AMD EPYC), summing to 17 s.", "Together these used 86 vCPU-minutes."]}}